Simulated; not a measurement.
{"formula": "LaInTeO6", "space_group": "P-31c", "property": "surface energy and band edges", "of": {"face": "(1 0 -1 2)", "termination": "O, with 2 O at 0.14 Å beneath it as cut"}, "method": {"name": "r²SCAN on a slab, with HSE06 for the band edges that are marked so", "program": "dft", "known_error": "In our tests on ten faces, ionisation energies were on average 0.4 eV off in HSE06 and 0.8 in r²SCAN, and up to 1.1 and 1.7 too low (MgO), and seven faces' affinities 0.3 and 0.4 eV off on average, and up to 0.9 and 1.2; the surface energy is untested."}, "notes": ["The band edges are the crystal's own, and leave out the face's states in the gap.", "The cut breaks 5.3 La–O (2.46 Å), 2.7 In–O (2.16 Å) and 2.7 Te–O (1.93 Å) bonds per nm², for the two new faces together.", "The slab is bare and stoichiometric. A learned potential (PET-OMat) chose its cut and starting positions, from which r²SCAN relaxed it, with its middle held. A reconstruction may have been missed.", "The values leave out spin–orbit coupling.", "The remaining notes are on the crystal's structure and ground state.", "The gap in r²SCAN is typically 20 to 30% too narrow, by our tests."], "structure": {"cell": {"a": 5.41, "c": 10.24}, "sites": [["La", "2b", 0, 0, 0], ["In", "2c", "1/3", "2/3", 0.25], ["Te", "2d", "2/3", "1/3", 0.25], ["O", "12i", 0.0322, 0.381, 0.6424]], "relaxed_in": "r²SCAN", "starting_structure": "a calculated one from the Alexandria database", "slab": {"atoms": 90, "thickness_A": 17.3, "surface_cell": {"a": 5.41, "b": 13.88, "gamma": 90.0}}}, "values": {"surface_energy_J_per_m2": 1.03, "ionisation_energy_eV": 7.32, "electron_affinity_eV": 3.64, "ionisation_energy_hse06_eV": 8.11, "electron_affinity_hse06_eV": 3.35, "gap_at_face_eV": 2.65, "filled_surface_states_above_valence_top_eV": 0.5, "empty_surface_states_below_conduction_bottom_eV": 0.52, "tensile_surface_stress_averaged_over_directions_N_per_m": 1.0, "outer_atoms_move_out_from_slab_middle_A": {"O": -0.02}}, "ground_state": {"method": "r²SCAN", "program": "dft", "energy_above_hull_meV_per_atom": 11, "magnetic_order": "none"}, "run_times": {"this_property": ["The learned potential PET-OMat, first guess at the structure, which DFT may not use (18 atoms): 14 s on 4 vCPUs (AMD EPYC).", "The learned potential PET-OMat, screening and relaxations of candidate slabs, 3 runs (at most 128 atoms): from 2.0 min (1 face) to 14 min (14 faces) on 16 vCPUs (AMD EPYC), summing to 21 min.", "r²SCAN relaxation in a fixed cell, 6 runs (6 k-points, cell with vacuum): from 22 s (54 atoms, 6 steps) to 67 s (108 atoms, 7 steps) on 16 vCPUs (AMD EPYC), summing to 4.6 min.", "r²SCAN single point, 10 runs: from 10 s (36 atoms, 36 k-points) to 44 s (108 atoms, 12 k-points, cell with vacuum) on 16 vCPUs (AMD EPYC), summing to 4.0 min.", "r²SCAN single point, 2 runs (18 atoms): 17 s (56 k-points) and 17 s (48 k-points) on 4 vCPUs (AMD EPYC).", "r²SCAN single point with band energies, 3 runs (bands at 22 k-points, cell with vacuum): from 82 s (90 atoms, 8 k-points) to 2.3 min (108 atoms, 12 k-points) on 16 vCPUs (AMD EPYC), summing to 5.6 min.", "r²SCAN single point with band energies (18 atoms, 32 k-points, bands at 1 k-point): 7 s on 4 vCPUs (AMD EPYC).", "HSE06 single point with band energies (18 atoms, 32 k-points, bands at 1 k-point): 26 s on 16 vCPUs (AMD EPYC).", "HSE06 single point, 3 runs (cell with vacuum): from 80 s (54 atoms, 3 k-points) to 2.8 min (72 atoms, 6 k-points) on 16 vCPUs (AMD EPYC), summing to 5.5 min.", "Together these used 11 vCPU-hours.", "These runs were for 3 cuts of its faces together."]}}